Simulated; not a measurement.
{"material": "amorphous Hf₄₁Al₃₄Si₂₅ oxide", "family": "amorphous high-κ oxides", "design": {"base": "Hf", "second": "Al", "second_percent": 34, "third": "Si", "third_percent": 25, "fourth": null, "fourth_percent": 0, "nitrogen": 0}, "nominal_atomic_percent": {"Al": 12.01, "Hf": 14.49, "O": 64.66, "Si": 8.83}, "method": "One cell of this glass, which learned potentials quenched from the melt and DFT then relaxed. One cell's values scatter about the glass's. Springs kept the hot anions from pairing. So fast a quench leaves more disorder than a real glass has, and the composition may really crystallise or unmix. VASP then calculated the cells in r²SCAN+rVV10 at one k-point, without spin. A cell counts as relaxed if no force is over 0.15 eV/Å. A learned potential proposes how the ions follow a strain or a field, and directions in which it slides are pinned. That can leave one cell's modulus a fifth too high. The moduli are Voigt's averages, an upper bound. Neighbours are counted within 1.32 times the cation's usual distance to its three nearest anions, and their means are over the cations. The mean bond length averages each kind of bond's median. The formation energy is from the elements' crystals and molecules, whose runs had their own cutoff and k-meshes, with no correction. The electrons' responses are plain r²SCAN's. The spectrum is of independent electrons on a finer mesh, with the empty bands raised by HSE06's shift. Tauc's line is fitted where α is 30,000 to 200,000 per cm, and no gap is given where it ends well below the cells' lowest transitions. The index is at 633 nm, from ε∞ in a finite field, with that spectrum's dispersion.", "check_against_measurements": {"summary": "Against measurements on dense films and bulk glasses of oxides and oxynitrides, this method's mean error, and its root-mean-square error in a change, were: density 1% low and 5% (45 cases); Young's modulus 18% low and 21% (29 cases); index 1% high and 3% (34 cases); dielectric constant κ 3% low and 37% (76 cases); Tauc gap 13% low and 23% (31 cases, and 1 with no value). Over amorphous materials of all sorts, they were 1% high and 2% for 50 bond lengths, and 1% high and 13% for 53 coordination numbers. No formation energy or thermal conductivity was compared.", "properties": {"density": {"bar": "met", "least_change_taken_as_resolved": "12%"}, "Young's modulus": {"bar": "missed, with an error in a change of 21% (23% among films), against a bar of 11% and 64% for predicting no change", "least_change_taken_as_resolved": "26%"}, "refractive index": {"bar": "missed, with an error in a change of 4.1% among films, against a bar of 3.5% and 19% for predicting no change", "least_change_taken_as_resolved": "7%"}, "dielectric constant κ": {"bar": "missed, with an error in a change of 37% (45% among films), against a bar of 15% and 90% for predicting no change", "least_change_taken_as_resolved": "57%"}, "Tauc gap": {"bar": "missed, with an error in a change of 23%, against a bar of 9% and 39% for predicting no change", "least_change_taken_as_resolved": "26%"}, "mean bond length": {"bar": "missed, with an error in a change of 2.7% among films, against a bar of 2% and 22% for predicting no change", "least_change_taken_as_resolved": "4%"}, "mean coordination number": {"bar": "missed, with an error in a change of 13% (15% among films), against a bar of 10% and 69% for predicting no change", "least_change_taken_as_resolved": "17%"}}}, "atoms_in_the_cell": {"Al": 12, "Hf": 14, "O": 64, "Si": 9}, "density_g_per_cm3": 5.788, "youngs_modulus_gpa": 139.716, "mean_coordination": 5.086, "mean_bond_length_angstrom": 1.919, "formation_energy_ev_per_atom": -3.338, "static_dielectric_constant": 12.691, "refractive_index": 1.83, "tauc_gap_ev": 5.802, "bulk_modulus_gpa": 107.69, "shear_modulus_gpa": 54.416, "electronic_dielectric_constant": 3.279, "hse06_gap_between_levels_at_gamma_ev": 5.571, "failures": [], "structure_from_the_learned_potential": {"cubic_cell_side_angstrom": 10.583, "positions_angstrom": {"Al": [[10.12, 3.317, 0.727], [4.642, 4.892, 6.264], [5.496, 10.323, 2.079], [0.372, 5.206, 2.454], [3.37, 1.131, 8.107], [3.923, 9.248, 9.688], [6.422, 10.407, 7.801], [6.808, 9.212, 4.88], [10.416, 6.465, 10.437], [8.119, 4.902, 9.284], [10.183, 0.452, 0.06], [4.101, 1.619, 0.186]], "Hf": [[7.602, 8.608, 0.176], [7.438, 1.818, 0.057], [3.286, 3.451, 3.489], [6.077, 7.224, 8.201], [2.101, 6.738, 7.762], [5.807, 1.838, 4.786], [9.262, 8.006, 7.757], [8.997, 0.74, 5.4], [1.613, 8.55, 1.8], [4.622, 6.974, 1.217], [2.436, 6.686, 4.322], [6.03, 3.178, 8.234], [9.302, 7.948, 3.541], [3.855, 9.173, 6.462]], "O": [[1.029, 6.176, 5.967], [3.302, 7.517, 2.741], [10.03, 5.989, 3.82], [7.617, 2.651, 1.843], [1.134, 6.21, 9.329], [9.343, 7.739, 9.812], [4.716, 0.342, 7.211], [7.172, 7.546, 4.065], [10.018, 9.953, 6.696], [9.24, 7.147, 5.895], [0.35, 9.642, 0.901], [5.904, 8.782, 1.402], [7.68, 9.048, 8.131], [2.193, 3.445, 9.602], [9.675, 3.839, 2.465], [5.827, 8.623, 6.355], [5.632, 9.359, 9.196], [3.378, 9.492, 4.609], [8.55, 8.024, 1.773], [1.563, 0.034, 3.153], [6.896, 1.366, 8.642], [5.347, 3.147, 6.316], [9.785, 1.972, 6.693], [8.549, 9.494, 4.523], [3.344, 2.91, 1.239], [4.472, 2.395, 9.157], [5.489, 6.027, 2.677], [1.494, 2.581, 3.496], [7.806, 2.436, 4.431], [2.923, 4.881, 7.517], [0.754, 8.36, 7.894], [9.365, 2.196, 10.191], [3.498, 5.437, 0.495], [9.562, 4.412, 5.758], [5.431, 5.312, 7.888], [5.283, 3.112, 3.453], [5.651, 1.008, 0.821], [9.405, 4.973, 10.469], [6.028, 10.472, 3.766], [3.666, 1.481, 4.411], [7.066, 0.342, 6.069], [8.266, 3.786, 7.897], [9.888, 1.081, 3.689], [6.873, 3.812, 9.973], [3.474, 4.805, 4.94], [3.198, 8.346, 0.397], [3.303, 0.328, 9.771], [2.251, 10.333, 7.279], [7.925, 6.38, 8.222], [0.332, 1.65, 1.312], [0.858, 8.081, 3.7], [5.867, 5.797, 5.388], [1.031, 4.285, 0.992], [3.334, 7.246, 6.04], [8.339, 10.506, 0.219], [1.967, 5.124, 3.15], [3.653, 8.057, 8.329], [0.469, 6.794, 1.464], [0.385, 3.994, 7.862], [0.313, 0.214, 9.055], [2.41, 2.316, 7.29], [6.173, 6.992, 10.186], [7.604, 4.914, 3.547], [3.771, 10.562, 2.172]], "Si": [[6.486, 6.038, 3.945], [0.71, 10.029, 7.736], [9.64, 3.485, 7.09], [2.563, 4.144, 0.411], [0.637, 1.385, 2.894], [8.148, 3.457, 3.125], [10.112, 5.863, 5.439], [1.968, 3.646, 8.018], [3.119, 0.158, 3.641]]}}, "structure_relaxed_by_dft": {"cubic_cell_side_angstrom": 10.555, "positions_angstrom": {"Al": [[10.08, 3.309, 0.729], [4.6, 4.884, 6.27], [5.477, 10.292, 2.072], [0.384, 5.191, 2.445], [3.375, 1.137, 8.077], [3.922, 9.219, 9.661], [6.417, 10.395, 7.786], [6.795, 9.179, 4.86], [10.385, 6.444, 10.413], [8.068, 4.912, 9.278], [10.153, 0.458, 0.052], [4.079, 1.607, 0.189]], "Hf": [[7.587, 8.59, 0.161], [7.415, 1.818, 0.06], [3.291, 3.449, 3.47], [6.054, 7.213, 8.156], [2.103, 6.718, 7.744], [5.779, 1.818, 4.806], [9.243, 7.993, 7.738], [8.971, 0.738, 5.385], [1.616, 8.534, 1.792], [4.622, 6.953, 1.212], [2.44, 6.673, 4.308], [6.009, 3.194, 8.221], [9.283, 7.924, 3.53], [3.853, 9.147, 6.44]], "O": [[1.032, 6.151, 5.953], [3.313, 7.511, 2.731], [10.021, 5.969, 3.806], [7.608, 2.633, 1.851], [1.125, 6.18, 9.303], [9.32, 7.719, 9.787], [4.72, 0.35, 7.175], [7.15, 7.522, 4.056], [10.014, 9.925, 6.649], [9.216, 7.131, 5.878], [0.349, 9.624, 0.899], [5.883, 8.754, 1.392], [7.682, 9.056, 8.107], [2.18, 3.419, 9.568], [9.654, 3.832, 2.472], [5.83, 8.606, 6.342], [5.629, 9.333, 9.166], [3.363, 9.448, 4.589], [8.522, 7.999, 1.764], [1.548, 0.037, 3.152], [6.877, 1.377, 8.62], [5.312, 3.144, 6.311], [9.743, 1.951, 6.708], [8.529, 9.47, 4.508], [3.336, 2.906, 1.235], [4.453, 2.381, 9.135], [5.457, 5.988, 2.687], [1.49, 2.592, 3.492], [7.78, 2.424, 4.44], [2.923, 4.854, 7.485], [0.764, 8.332, 7.871], [9.341, 2.195, 10.149], [3.495, 5.424, 0.47], [9.525, 4.39, 5.745], [5.405, 5.302, 7.893], [5.28, 3.086, 3.446], [5.635, 0.994, 0.809], [9.363, 4.964, 10.453], [6.0, 10.43, 3.762], [3.653, 1.475, 4.411], [7.049, 0.351, 6.058], [8.219, 3.787, 7.889], [9.845, 1.094, 3.666], [6.837, 3.812, 9.969], [3.463, 4.8, 4.925], [3.193, 8.315, 0.389], [3.293, 0.318, 9.736], [2.266, 10.296, 7.253], [7.907, 6.369, 8.184], [0.338, 1.653, 1.3], [0.862, 8.061, 3.691], [5.845, 5.789, 5.409], [1.022, 4.274, 0.979], [3.349, 7.213, 6.032], [8.321, 10.483, 0.225], [1.995, 5.124, 3.105], [3.661, 8.025, 8.307], [0.471, 6.776, 1.462], [0.372, 3.997, 7.843], [0.311, 0.205, 9.023], [2.388, 2.295, 7.252], [6.169, 6.97, 10.15], [7.588, 4.905, 3.559], [3.75, 10.54, 2.159]], "Si": [[6.46, 6.014, 3.956], [0.721, 10.001, 7.703], [9.595, 3.47, 7.087], [2.552, 4.134, 0.398], [0.632, 1.396, 2.885], [8.129, 3.445, 3.136], [10.083, 5.84, 5.424], [1.952, 3.628, 7.984], [3.104, 0.155, 3.636]]}}, "run_times": ["melt and quench on the learned potential PET-MAD-S 1.6 (with VASP's single points, to correct its pressure), 6 runs (99 to 102 atoms): 3,502 to 6,251 s each on 4 vCPUs (AMD EPYC, Intel Xeon).", "r²SCAN+rVV10 relaxation in VASP, 6 runs (99 to 102 atoms): 210 to 497 s each on 16 vCPUs (AMD EPYC, Intel Xeon).", "r²SCAN response to a field in VASP, 4 runs (99 to 102 atoms): 701 to 1,270 s each on 16 vCPUs (AMD EPYC, Intel Xeon).", "r²SCAN+rVV10 force constants in VASP, 4 runs (99 to 102 atoms): 442 to 720 s each on 16 vCPUs (AMD EPYC, Intel Xeon).", "r²SCAN+rVV10 elastic constants in VASP, 6 runs (99 to 102 atoms): 431 to 1,084 s each on 16 vCPUs (AMD EPYC, Intel Xeon).", "HSE06 levels in VASP, 4 runs (99 to 102 atoms): 83 to 154 s each on 16 vCPUs (AMD EPYC, Intel Xeon).", "r²SCAN optical spectrum in VASP, 4 runs (99 to 102 atoms): 572 to 637 s each on 16 vCPUs (AMD EPYC).", "r²SCAN response to a field in VASP (again, by damped steps, as the Born charges had missed their sum rule) (99 atoms): 1,523 s on 16 vCPUs (AMD EPYC)."]}